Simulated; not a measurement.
{"step": "cyclo[C(CHCH2)CHCHCHCH]* + O* → cyclo[C(CHCH)CHCHCHCH]* + OH*", "face": "Ir(211)", "about": "Part of a network of reactions for the thermal atomic layer deposition of Ir on itself. The slab was cut from the crystal at rev-vdW-DF2's lattice (a = 3.859 Å), and is 8.5 Å thick, with its lowest 50% of atoms held. It has (111) terraces three atoms wide, between (100) steps. In rev-vdW-DF2's tests of this slab with Cl, CO and an adatom, a finer k-mesh than the energies' moved an energy of adsorption by up to 0.008 eV (0.4%), a wider cell (where the site was the same) by 0.009 eV (0.5%), and more held layers by 0.02 eV (1.2%), where the percentages are of those energies' mean size.", "method": "Plane-wave PAW DFT in our DFT code. rev-vdW-DF2 made the structures and vibrations, from starts that learned potentials proposed, and r²SCAN+rVV10, optB88-vdW and RPBE are single points on those structures. optB88-vdW is close kin to rev-vdW-DF2, so their agreement shows little, and RPBE has no dispersion, so it binds large fragments too weakly. A star marks what is adsorbed. Each fragment is alone in its cell on a clean face, where a film that grows is crowded and rough. Energies are electronic, with no zero-point energy unless they say so. The slab is Ir72, with its lowest 36 atoms held, in a cell of 1.09 nm² by 25 Å, with a dipole correction. Its k-mesh is 2×2 shifted for structures and 3×3 shifted for energies, which are extrapolated from a Gaussian smearing of 0.2 eV. Each energy had a search for lower electronic states. rev-vdW-DF2's also tested for a magnet, and the other methods have spin only where it found one. Wavenumbers are with the slab held still, so by the reduced mass the stretch of a bond to one of its atoms is too low, by up to about half where that atom is much the lighter. Reactants and products are each at their lowest found, and apart, from runs that aren't among those timed here. Atoms count as bonded within 1.22 times the sum of their covalent radii plus 0.1 Å, and hollows of different stacking aren't told apart.", "search": "The learned potential PET-MAD began 18 scans and 40 guesses with the bonds half made, and refined the lowest, which it also tried at 24 other places. Another learned potential climbed from 32 copies of the lowest tops. DFT tried 2 of the lowest paths, and a lower one may exist. Moves between sites and conformers are taken to be faster than the step. One calculator jumped between all these structures, which is the likely cause of any warning on its trajectory's energy.", "known_errors": ["Against 15 barriers of small molecules on Ru, Rh, Ir and NiAl, derived from measurements (three are those of functionals that match molecular beams, one of them RPBE), the mean absolute error was 0.41 eV (46% of the mean size) in rev-vdW-DF2, 0.50 (55%) in r²SCAN+rVV10, 0.35 (39%) in optB88-vdW and 0.16 (18%) in RPBE. On average rev-vdW-DF2 put the 7 from the gas 0.56 eV (77%) too low, the 5 splittings on the surface 0.29 eV (31%) too low and the 3 recombinations 0.28 eV (22%) too high. In rev-vdW-DF2, 29 differences between them of over 0.2 eV (0.87 on average) were 58% off, and 86% had the right sign. So rev-vdW-DF2 missed our pass mark (0.2 eV and 25%, with differences under 50% off and 85% right in sign). RPBE met it. Trends between faces are barely tested. No measured case had a halogen, a precursor or a large ligand, or was on Mo or a silicide.", "A random 162 steps were searched again on PET-MAD alone, about three times as hard and from another seed. In rev-vdW-DF2 its top was over 0.1 eV lower (about 14% of a typical barrier) in 24, and that much higher in 11. Only 10 of the lower ones were converged saddles that lead to the products, and those were at most 0.5 eV lower.", "As a test of the program alone, VASP made r²SCAN+rVV10 single points on the same structures for 1099 steps of smaller fragments without spin. Its barriers differed from our DFT code's by a mean 0.004 eV (0.6% of their mean size), and by at most 0.03."], "outcome": "The top is a saddle that was converged on DFT's forces, with a negative curvature along its mode. DFT relaxations from its two sides gave the structures before and after it. Those could stop at 0.05 eV/Å, so either may be a shelf and no true minimum.", "top_above_the_reactants_eV": {"rev-vdW-DF2": 1.54, "r²SCAN+rVV10": 1.55, "optB88-vdW": 1.67, "RPBE": 1.86, "range": "0.32 eV, 19% of their mean size (0.13 eV without RPBE)"}, "reaction_energy_eV": {"rev-vdW-DF2": 0.37, "r²SCAN+rVV10": 0.3, "optB88-vdW": 0.46, "RPBE": 0.58, "range": "0.28 eV, 65% of their mean size (0.16 eV without RPBE)", "signs": "agree"}, "rates": {"about": "By transition-state theory, at kT/h over the highest in free energy of the top and the two sides, with no tunnelling, diffusion or count of equivalent paths. Where two fragments meet, a constant is per site, and is to be multiplied by both coverages. The adsorbate's atoms vibrate harmonically on a rigid slab, with imaginary modes and those under 50 cm⁻¹ raised to that, which understates the entropy of what is loosely bound.", "°C": [200, 300, 400], "forward": {"rev-vdW-DF2_zero_point_change_to_the_top_eV": -0.19, "rev-vdW-DF2_prefactor_over_the_top_at_300_°C_per_s": "4.1e+12", "log10_rate_constant_per_s": {"rev-vdW-DF2": [-1.8, 0.7, 2.5], "r²SCAN+rVV10": [-2.0, 0.6, 2.5], "optB88-vdW": [-3.2, -0.4, 1.6], "RPBE": [-5.2, -2.1, 0.1], "range": [3.4, 2.8, 2.4], "range_without_RPBE": [1.4, 1.1, 0.9]}}, "backward": {"rev-vdW-DF2_zero_point_change_to_the_top_eV": -0.17, "rev-vdW-DF2_prefactor_over_the_top_at_300_°C_per_s": "4.3e+12", "log10_rate_constant_per_s": {"rev-vdW-DF2": [1.9, 3.8, 5.2], "r²SCAN+rVV10": [1.1, 3.1, 4.6], "optB88-vdW": [1.5, 3.5, 4.8], "RPBE": [0.8, 2.9, 4.3], "range": [1.1, 0.9, 0.9], "range_without_RPBE": [0.8, 0.7, 0.6]}}}, "in_rev-vdW-DF2": {"apart": {"cyclo[C(CHCH2)CHCHCHCH]*": "C to 1 Ir (×7)", "O*": "O to 2 Ir", "cyclo[C(CHCH)CHCHCHCH]*": "C to 2 Ir; C to 1 Ir (×6)", "OH*": "O to 2 Ir"}, "along_the_path": {"before": {"eV_against_the_top_on_the_structures_mesh": -0.89, "parting_C1–H2_Å": 1.1, "forming_H2–O15_Å": 2.42, "bonded": "C to 1 Ir (×7); O to 2 Ir"}, "top": {"eV_against_the_top_on_the_structures_mesh": 0.0, "parting_C1–H2_Å": 1.42, "forming_H2–O15_Å": 1.22, "bonded": "C to 2 Ir; C to 1 Ir (×6); O to 2 Ir"}, "after": {"eV_against_the_top_on_the_structures_mesh": -0.98, "parting_C1–H2_Å": 2.87, "forming_H2–O15_Å": 0.98, "bonded": "C to 2 Ir; C to 1 Ir (×5); O to 2 Ir"}}, "at_the_top": {"bonds_to_the_slab_Å": {"C1–Ir(s)": [2.16, 2.3], "C4–Ir(s)": [2.2], "C6–Ir(s)": [2.49], "C7–Ir(s)": [2.17], "C9–Ir(s)": [2.2], "C11–Ir(s)": [2.23], "C13–Ir(s)": [2.11], "O15–Ir(s)": [2.03, 2.04]}, "own_bonds_Å": {"C1–C4": 1.49, "C4–C6": 1.43, "C6–C7": 1.49, "C7–C9": 1.45, "C9–C11": 1.48, "C6–C13": 1.47, "C11–C13": 1.44, "H2–O15": 1.22}, "bader_charge_e": -0.88, "bader_charges_e": {"C1": -0.38, "C4": -0.08, "C6": -0.04, "C7": -0.1, "C9": -0.08, "C11": -0.08, "C13": -0.11, "O15": -0.89}, "work_function_eV": {"clean": 5.53, "with_it": 4.63}, "d_band_centre_of_the_bonded_atoms_when_clean_eV": -2.05, "largest_move_of_a_slab_atom_Å": 0.15, "wavenumbers_cm-1": "1457i 110 150 177 252 309 314 347 359 424 456 488 504 585 588 642 648 675 758 774 786 801 843 864 884 947 975 1001 1019 1036 1126 1160 1211 1238 1288 1306 1318 1350 1392 2601 3019 3091 3094 3107 3121", "structure_Å": "C1 0.00 0.00 0.78; H2 -0.38 -1.29 1.23; H3 1.04 -0.27 1.14; C4 -0.65 1.24 1.27; H5 -1.72 1.18 1.48; C6 0.06 2.40 1.74; C7 -0.51 3.76 1.97; H8 -1.53 3.92 2.34; C9 0.59 4.68 2.15; H10 0.52 5.65 2.65; C11 1.84 3.90 2.12; H12 2.78 4.27 2.52; C13 1.50 2.50 1.99; H14 2.09 1.67 2.38; O15 -0.82 -2.41 1.38; Ir(s) -0.77 -0.38 -1.21; Ir(s) 1.70 0.51 -0.68; Ir(s) -0.48 2.24 -0.69; Ir(s) -0.17 4.80 0.09; Ir(s) 2.06 3.10 0.05; Ir(s) -2.35 -2.15 0.06; Ir(s) -0.14 -3.81 0.07"}}, "run_times": ["a search for a fragment's poses with the learned potential PET-MAD (86 atoms): 677 s on 16 vCPUs (AMD EPYC).", "a search for a step's saddles with the learned potential PET-MAD (87 atoms): 551 s on 16 vCPUs (AMD EPYC).", "rev-vdW-DF2 search for a saddle and its ends in our DFT code, with the learned potential PET-MAD choosing the steps (87 atoms): 2,030 s on 16 vCPUs (Intel Xeon).", "rev-vdW-DF2 relaxation of a slab in our DFT code (72 atoms): 37 s on 16 vCPUs (AMD EPYC).", "rev-vdW-DF2 single point on a slab in our DFT code, with a search for lower electronic states, 3 runs (72 to 87 atoms): 23 to 671 s each on 16 vCPUs (AMD EPYC).", "r²SCAN+rVV10 single point on a slab in our DFT code, with a search for lower electronic states, 2 runs (72 to 87 atoms): 120 to 176 s each on 16 vCPUs (AMD EPYC).", "optB88-vdW single point on a slab in our DFT code, with a search for lower electronic states, 2 runs (72 to 87 atoms): 48 to 179 s each on 16 vCPUs (AMD EPYC, Intel Xeon).", "RPBE single point on a slab in our DFT code, with a search for lower electronic states, 2 runs (72 to 87 atoms): 37 to 106 s each on 16 vCPUs (AMD EPYC, Intel Xeon).", "searches for saddles and their ends with a learned potential, and not DFT (87 atoms): 19 s on one shared H100.", "rev-vdW-DF2 force constants of an adsorbate by finite differences in our DFT code, 3 runs (87 atoms): 532 to 1,983 s each on 16 vCPUs (AMD EPYC, Intel Xeon)."]}